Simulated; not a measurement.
{"material": "amorphous Si₅₉Zn₂₂Al₁₉ oxide", "family": "silicate glasses and oxynitrides", "design": {"base": "Si", "second": "Al", "second_percent": 19, "third": "Zn", "third_percent": 22, "fourth": null, "fourth_percent": 0, "nitrogen": 0}, "nominal_atomic_percent": {"Al": 7.08, "O": 62.76, "Si": 21.97, "Zn": 8.19}, "method": "One cell of this glass, which learned potentials quenched from the melt and DFT then relaxed. One cell's values scatter about the glass's. Springs kept the hot anions from pairing. So fast a quench leaves more disorder than a real glass has, and the composition may really crystallise or unmix. VASP then calculated the cells in r²SCAN+rVV10 at one k-point, without spin. A cell counts as relaxed if no force is over 0.15 eV/Å. A learned potential proposes how the ions follow a strain or a field, and directions in which it slides are pinned. That can leave one cell's modulus a fifth too high. The moduli are Voigt's averages, an upper bound. Neighbours are counted within 1.32 times the cation's usual distance to its three nearest anions, and their means are over the cations. The mean bond length averages each kind of bond's median. The formation energy is from the elements' crystals and molecules, whose runs had their own cutoff and k-meshes, with no correction. The electrons' responses are plain r²SCAN's. The spectrum is of independent electrons on a finer mesh, with the empty bands raised by HSE06's shift. Tauc's line is fitted where α is 30,000 to 200,000 per cm, and no gap is given where it ends well below the cells' lowest transitions. The index is at 633 nm, from ε∞ in a finite field, with that spectrum's dispersion.", "check_against_measurements": {"summary": "Against measurements on dense films and bulk glasses of oxides and oxynitrides, this method's mean error, and its root-mean-square error in a change, were: density 1% low and 5% (45 cases); Young's modulus 18% low and 21% (29 cases); index 1% high and 3% (34 cases); dielectric constant κ 3% low and 37% (76 cases); Tauc gap 13% low and 23% (31 cases, and 1 with no value). Over amorphous materials of all sorts, they were 1% high and 2% for 50 bond lengths, and 1% high and 13% for 53 coordination numbers. No formation energy or thermal conductivity was compared.", "properties": {"density": {"bar": "met", "least_change_taken_as_resolved": "12%"}, "Young's modulus": {"bar": "missed, with an error in a change of 21% (23% among films), against a bar of 11% and 64% for predicting no change", "least_change_taken_as_resolved": "26%"}, "refractive index": {"bar": "missed, with an error in a change of 4.1% among films, against a bar of 3.5% and 19% for predicting no change", "least_change_taken_as_resolved": "7%"}, "dielectric constant κ": {"bar": "missed, with an error in a change of 37% (45% among films), against a bar of 15% and 90% for predicting no change", "least_change_taken_as_resolved": "57%"}, "Tauc gap": {"bar": "missed, with an error in a change of 23%, against a bar of 9% and 39% for predicting no change", "least_change_taken_as_resolved": "26%"}, "mean bond length": {"bar": "missed, with an error in a change of 2.7% among films, against a bar of 2% and 22% for predicting no change", "least_change_taken_as_resolved": "4%"}, "mean coordination number": {"bar": "missed, with an error in a change of 13% (15% among films), against a bar of 10% and 69% for predicting no change", "least_change_taken_as_resolved": "17%"}}}, "atoms_in_the_cell": {"Al": 8, "O": 64, "Si": 22, "Zn": 8}, "density_g_per_cm3": 2.888, "youngs_modulus_gpa": 65.607, "mean_coordination": 4.026, "mean_bond_length_angstrom": 1.729, "formation_energy_ev_per_atom": -2.781, "static_dielectric_constant": 6.325, "refractive_index": 1.576, "tauc_gap_ev": 5.223, "bulk_modulus_gpa": 43.712, "shear_modulus_gpa": 26.246, "electronic_dielectric_constant": 2.448, "hse06_gap_between_levels_at_gamma_ev": 4.944, "failures": [], "structure_from_the_learned_potential": {"cubic_cell_side_angstrom": 11.163, "positions_angstrom": {"Al": [[10.858, 2.016, 9.861], [2.101, 8.345, 4.54], [10.301, 4.588, 4.993], [9.65, 8.733, 2.254], [2.585, 3.847, 10.23], [8.26, 5.995, 10.963], [7.624, 0.629, 9.422], [3.566, 6.79, 9.187]], "O": [[1.487, 7.147, 3.47], [6.303, 1.375, 5.331], [6.339, 1.688, 8.97], [3.039, 3.285, 0.672], [4.979, 3.151, 2.547], [9.267, 1.208, 9.195], [0.932, 10.325, 1.626], [6.849, 6.445, 5.472], [10.457, 6.085, 4.073], [5.183, 10.612, 6.771], [5.171, 9.368, 8.997], [7.756, 5.445, 3.211], [0.433, 10.15, 10.274], [3.077, 10.642, 10.04], [1.849, 4.012, 8.403], [4.762, 1.234, 0.848], [3.811, 7.773, 4.802], [5.123, 9.894, 0.412], [1.035, 8.203, 5.989], [3.063, 5.561, 10.329], [3.535, 3.284, 4.727], [7.195, 0.323, 11.1], [6.6, 11.111, 2.368], [9.923, 1.412, 5.613], [0.591, 3.555, 10.739], [4.397, 1.935, 7.195], [0.337, 4.325, 6.191], [10.514, 3.288, 3.791], [10.702, 5.536, 8.294], [6.07, 4.09, 4.721], [4.169, 5.494, 3.52], [11.067, 0.701, 3.345], [1.919, 10.004, 4.062], [3.539, 8.061, 10.404], [3.688, 0.702, 5.068], [9.497, 4.751, 0.572], [5.043, 6.384, 8.346], [9.022, 7.898, 6.398], [7.527, 6.898, 1.06], [7.589, 6.2, 7.868], [9.25, 7.021, 9.96], [3.602, 7.659, 2.102], [0.64, 5.124, 1.857], [2.827, 7.515, 7.734], [10.596, 7.386, 1.74], [10.649, 1.135, 0.263], [8.635, 4.454, 5.499], [8.361, 8.127, 3.219], [7.479, 10.462, 8.289], [6.395, 8.392, 6.936], [6.904, 5.251, 10.132], [2.852, 1.662, 2.743], [5.933, 7.397, 3.181], [10.607, 9.341, 3.639], [3.922, 2.938, 9.385], [1.687, 9.948, 7.921], [9.59, 10.084, 1.086], [0.422, 6.156, 10.638], [10.669, 2.964, 8.321], [1.349, 1.921, 5.028], [5.947, 4.037, 7.953], [8.192, 2.161, 2.423], [1.266, 1.16, 9.089], [0.34, 7.911, 8.636]], "Si": [[4.381, 7.091, 3.356], [1.427, 8.378, 7.551], [3.865, 2.333, 1.624], [11.004, 10.742, 0.503], [1.622, 10.736, 9.342], [0.631, 10.415, 3.227], [0.337, 4.243, 7.781], [5.235, 2.68, 8.471], [11.151, 4.867, 0.371], [7.356, 5.056, 4.781], [4.23, 9.522, 10.301], [4.983, 0.865, 6.017], [10.95, 1.848, 4.484], [4.692, 4.026, 3.883], [0.245, 6.457, 2.768], [6.141, 9.801, 7.783], [7.619, 7.272, 6.667], [5.892, 0.068, 0.938], [6.389, 5.443, 8.636], [2.816, 1.861, 4.351], [7.388, 6.999, 2.632], [10.694, 6.722, 9.379]], "Zn": [[3.095, 6.65, 0.712], [6.885, 1.458, 3.592], [8.531, 0.609, 1.42], [10.26, 7.975, 5.04], [2.567, 2.215, 7.989], [9.568, 1.614, 7.36], [9.086, 3.767, 2.301], [4.606, 7.469, 6.583]]}}, "structure_relaxed_by_dft": {"cubic_cell_side_angstrom": 11.103, "positions_angstrom": {"Al": [[10.791, 2.025, 9.759], [2.085, 8.323, 4.503], [10.292, 4.586, 4.94], [9.606, 8.697, 2.213], [2.536, 3.815, 10.161], [8.182, 6.001, 10.933], [7.582, 0.598, 9.371], [3.48, 6.739, 9.179]], "O": [[1.515, 7.11, 3.421], [6.36, 1.267, 5.399], [6.262, 1.608, 8.926], [2.899, 3.147, 0.627], [4.865, 3.233, 2.452], [9.195, 1.241, 9.114], [0.97, 10.284, 1.557], [6.777, 6.317, 5.483], [10.399, 6.061, 3.997], [5.1, 10.521, 6.822], [5.17, 9.23, 9.009], [7.708, 5.407, 3.204], [0.443, 10.095, 10.164], [3.094, 10.61, 9.965], [1.84, 4.051, 8.355], [4.769, 1.224, 0.865], [3.79, 7.79, 4.819], [5.101, 9.825, 0.456], [0.999, 8.182, 5.921], [3.014, 5.516, 10.345], [3.514, 3.248, 4.701], [7.183, 0.32, 11.062], [6.608, 11.029, 2.403], [9.836, 1.407, 5.523], [0.522, 3.543, 10.629], [4.371, 1.933, 7.134], [0.412, 4.372, 6.117], [10.521, 3.295, 3.744], [10.571, 5.513, 8.216], [6.079, 3.944, 4.65], [4.204, 5.512, 3.638], [11.042, 0.731, 3.261], [1.951, 9.98, 4.004], [3.445, 8.027, 10.385], [3.723, 0.668, 5.029], [9.417, 4.766, 0.58], [4.961, 6.313, 8.348], [8.966, 7.786, 6.365], [7.512, 6.942, 1.101], [7.521, 6.148, 7.88], [9.141, 7.02, 9.901], [3.645, 7.644, 2.12], [0.671, 5.111, 1.794], [2.75, 7.447, 7.716], [10.565, 7.369, 1.686], [10.568, 1.133, 0.225], [8.635, 4.395, 5.462], [8.4, 8.065, 3.283], [7.456, 10.356, 8.259], [6.337, 8.31, 6.897], [6.809, 5.231, 10.159], [2.837, 1.605, 2.736], [5.947, 7.426, 3.249], [10.582, 9.325, 3.574], [3.881, 2.929, 9.328], [1.7, 9.914, 7.836], [9.548, 10.026, 1.04], [0.385, 6.144, 10.524], [10.638, 2.942, 8.188], [1.352, 1.86, 5.035], [5.941, 3.988, 7.94], [8.195, 2.158, 2.464], [1.268, 1.183, 9.021], [0.255, 7.913, 8.541]], "Si": [[4.394, 7.101, 3.403], [1.379, 8.349, 7.484], [3.808, 2.297, 1.592], [10.957, 10.68, 0.452], [1.641, 10.702, 9.256], [0.67, 10.387, 3.158], [0.337, 4.262, 7.704], [5.192, 2.642, 8.434], [11.067, 4.861, 0.331], [7.323, 4.959, 4.769], [4.204, 9.459, 10.285], [4.984, 0.816, 6.022], [10.907, 1.844, 4.428], [4.666, 4.001, 3.857], [0.268, 6.433, 2.715], [6.103, 9.697, 7.78], [7.553, 7.183, 6.65], [5.891, 0.053, 0.977], [6.319, 5.398, 8.647], [2.816, 1.812, 4.339], [7.374, 6.986, 2.678], [10.57, 6.717, 9.287]], "Zn": [[3.061, 6.636, 0.758], [6.995, 1.356, 3.681], [8.568, 0.686, 1.362], [10.129, 7.974, 4.955], [2.524, 2.246, 7.874], [9.482, 1.627, 7.272], [9.005, 3.808, 2.316], [4.524, 7.396, 6.595]]}}, "run_times": ["melt and quench on the learned potential PET-MAD-S 1.6 (with VASP's single points, to correct its pressure), 6 runs (97 to 102 atoms): 3,173 to 7,192 s each on 4 vCPUs (AMD EPYC, Intel Xeon).", "r²SCAN+rVV10 relaxation in VASP, 6 runs (97 to 102 atoms): 665 to 2,712 s each on 16 vCPUs (AMD EPYC).", "r²SCAN response to a field in VASP, 4 runs (97 to 102 atoms): 863 to 2,406 s each on 16 vCPUs (AMD EPYC, Intel Xeon).", "r²SCAN response to a field in VASP (again, by damped steps, as the Born charges had missed their sum rule), 3 runs (97 to 102 atoms): 1,910 to 2,730 s each on 16 vCPUs (AMD EPYC).", "r²SCAN+rVV10 force constants in VASP, 4 runs (97 to 102 atoms): 884 to 1,217 s each on 16 vCPUs (AMD EPYC).", "r²SCAN+rVV10 elastic constants in VASP, 6 runs (97 to 102 atoms): 1,546 to 3,375 s each on 16 vCPUs (AMD EPYC).", "HSE06 levels in VASP, 4 runs (97 to 102 atoms): 150 to 351 s each on 16 vCPUs (AMD EPYC).", "r²SCAN optical spectrum in VASP, 4 runs (97 to 102 atoms): 478 to 1,034 s each on 16 vCPUs (AMD EPYC, Intel Xeon)."]}